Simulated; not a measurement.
{"formula": "K2Tl2HgBr6", "space_group": "C2/m", "property": "electric field gradients and quadrupole couplings", "method": {"name": "r²SCAN+rVV10", "program": "dft", "known_error": "These runs use's own PAW data, which differ from the ground state's."}, "notes": ["The gradients are for atoms at rest. Vzz is the tensor's principal value of largest size. A coupling is the size of eQVzz/h, for the isotope's tabulated quadrupole moment Q (Stone, IAEA, INDC(NDS)-0833, 2021). A site's number counts its element's sites in the structure's order.", "Spin–orbit coupling is left out, which can move the gradients at and beside Tl and Hg. In our tests it moved some heavy elements' by next to nothing, and Bi's in Bi₂Se₃ by over half.", "We haven't compared a gradient at Tl and Hg with measurement, so the known error doesn't cover it.", "The remaining notes are on the crystal's structure and ground state.", "Without spin–orbit coupling, the gap in r²SCAN+rVV10 of a halide of Tl or Pb is typically about 10% too narrow."], "values": {"sites": {"K": {"Vzz_1e21_V_per_m2": 0.7, "asymmetry": 0.73, "isotope": "39K", "quadrupole_coupling_size_MHz": 1.02, "highest_NQR_line_MHz": 0.555}, "Tl": {"Vzz_1e21_V_per_m2": 3.05, "asymmetry": 0.74}, "Hg": {"Vzz_1e21_V_per_m2": 3.76, "asymmetry": 0.55, "Vzz_axis": "towards a neighbouring Br", "isotope": "201Hg", "quadrupole_coupling_size_MHz": 35.2, "highest_NQR_line_MHz": 18.5}, "Br1": {"Vzz_1e21_V_per_m2": 10.4, "asymmetry": 0.15, "isotope": "79Br", "quadrupole_coupling_size_MHz": 77.4, "highest_NQR_line_MHz": 38.9}, "Br2": {"Vzz_1e21_V_per_m2": 20.0, "asymmetry": 0.39, "isotope": "79Br", "quadrupole_coupling_size_MHz": 149, "highest_NQR_line_MHz": 76.5}}}, "structure": {"cell": {"a": 8.037, "b": 13.121, "c": 7.807, "beta": 109.48}, "sites": [["K", "4g", 0, 0.3393, 0], ["Tl", "4h", 0, 0.1825, 0.5], ["Hg", "2a", 0, 0, 0], ["Br", "4i", 0.2084, 0, 0.7616], ["Br", "8j", 0.2243, 0.149, 0.2231]], "relaxed_in": "r²SCAN+rVV10", "starting_structure": "a calculated one from the Alexandria database"}, "ground_state": {"method": "r²SCAN+rVV10", "program": "dft", "energy_above_hull_meV_per_atom": 59, "magnetic_order": "none"}, "run_times": {"this_property": ["r²SCAN+rVV10 single point with electric field gradients (11 atoms, 96 k-points): 16 s on 4 vCPUs (Intel Xeon)."]}}